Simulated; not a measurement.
{"material": "amorphous Si oxynitride with 18% N", "nominal_atomic_percent": {"N": 11.65, "O": 53.07, "Si": 35.28}, "how_its_cells_were_made": "The learned potential PET-MAD-S 1.6 cooled 6 melts of about 102 atoms (starting temperature 3800 to 4500 K) at 84 to 99 K/ps, with its pressure corrected to DFT's, to 45% of their starting temperature, and then to 300 K in a few ps. VASP, in r²SCAN+rVV10 without spin, then relaxed each glass's atoms and volume at 0 K. Springs kept the hot anions from pairing. So fast a quench leaves more disorder than a real glass has, and the composition may really crystallise or unmix.", "cell": "Number 5 of 6. One cell's values scatter about the glass's.", "atoms_in_the_cell": {"N": 12, "O": 54, "Si": 36}, "structure": {"method": "A learned potential's quench, last relaxed in r²SCAN+rVV10 by our DFT code.", "cubic_cell_side_angstrom": 11.235, "positions_angstrom": {"N": [[10.86, 2.86, 3.54], [8.94, 9.13, 1.93], [3.42, 7.59, 6.45], [10.62, 4.07, 1.01], [6.87, 4.97, 4.33], [4.14, 5.52, 4.5], [6.08, 7.14, 6.03], [5.26, 9.55, 5.06], [8.03, 11.11, 0.51], [1.52, 6.8, 8.55], [9.57, 6.7, 0.76], [3.83, 11.13, 9.26]], "O": [[7.12, 1.91, 10.5], [2.02, 7.24, 4.23], [7.48, 7.98, 10.94], [5.54, 7.17, 9.4], [9.93, 0.84, 5.18], [3.74, 9.32, 0.24], [9.76, 9.17, 10.66], [6.21, 10.46, 9.95], [8.03, 4.72, 6.62], [5.77, 4.87, 8.28], [4.93, 9.26, 7.69], [8.89, 11.16, 9.24], [0.76, 4.78, 10.22], [9.35, 9.5, 4.47], [1.02, 3.01, 5.87], [2.74, 10.23, 5.28], [5.1, 0.49, 0.46], [6.67, 5.99, 1.96], [9.03, 4.81, 2.62], [1.1, 2.3, 11.02], [4.53, 0.91, 5.92], [8.97, 10.32, 6.85], [11.05, 8.01, 3.19], [1.45, 1.01, 4.43], [5.63, 4.97, 10.94], [8.13, 4.22, 0.11], [2.31, 3.5, 3.56], [6.62, 11.19, 7.7], [6.78, 10.34, 2.83], [9.91, 2.76, 10.13], [10.74, 0.23, 0.14], [8.39, 2.82, 4.57], [4.34, 6.8, 0.87], [4.43, 4.45, 2.04], [0.51, 5.55, 2.96], [4.4, 11.14, 3.4], [4.62, 8.61, 2.58], [2.01, 0.62, 7.09], [8.9, 0.76, 2.86], [6.26, 2.94, 6.13], [2.37, 0.21, 0.4], [7.92, 6.27, 8.83], [1.1, 0.17, 9.39], [7.95, 3.58, 8.79], [4.71, 2.84, 4.09], [8.5, 7.11, 3.7], [3.63, 3.29, 6.44], [7.6, 8.83, 8.45], [1.96, 5.33, 5.99], [1.82, 3.96, 8.2], [3.46, 5.34, 9.63], [2.09, 7.7, 1.76], [2.11, 9.43, 8.03], [0.24, 10.23, 5.88]], "Si": [[9.49, 1.8, 3.97], [1.88, 5.3, 9.15], [1.52, 11.19, 5.68], [1.15, 2.6, 4.31], [1.09, 7.1, 2.93], [5.37, 9.81, 3.35], [3.8, 10.91, 11.05], [7.4, 4.91, 8.11], [0.99, 0.7, 10.9], [9.49, 8.37, 3.32], [7.45, 3.79, 5.43], [5.69, 5.97, 5.02], [5.0, 8.39, 6.29], [2.31, 10.98, 8.43], [2.13, 3.87, 6.65], [2.88, 6.44, 5.31], [7.14, 7.6, 9.4], [9.28, 5.13, 0.8], [7.77, 5.79, 3.15], [6.61, 0.44, 11.0], [8.0, 10.37, 8.11], [5.35, 10.56, 8.56], [8.29, 3.03, 10.24], [9.91, 10.51, 5.59], [3.63, 8.15, 1.36], [3.86, 4.08, 3.5], [4.78, 2.48, 5.67], [8.94, 8.17, 0.44], [2.36, 7.88, 7.75], [9.41, 10.75, 10.73], [5.29, 5.54, 1.17], [10.74, 4.31, 2.63], [4.18, 10.87, 4.99], [0.02, 3.47, 10.82], [5.03, 5.6, 9.55], [8.2, 10.66, 2.12]]}}, "density": {"method": "The volume that VASP's r²SCAN+rVV10 gave after the learned potential's quench.", "known_error": "It was 4% from the measured density (root mean square) in 45 oxide glasses and dense films.", "g_per_cm3": 2.39}, "thermal_conductivity": {"method": "Calculated by the harmonic theory of Allen and Feldman, in r²SCAN+rVV10 without spin, by our plane-wave PAW DFT code. That relaxed the cell's atoms again at its volume, to 0.003 eV/Å, and found its force constants by perturbation theory, at 500 eV and Γ. They were interpolated to 4×4×4 wavevectors, with the long-ranged forces of the Born charges. A mode's diffusivity sums its couplings to the others by the heat flux, and we gave that sum's delta function a Gaussian's standard deviation of 1.5 meV, which is four spacings of the lower half of the modes. The modes have Bose–Einstein statistics, and the structure is frozen at every temperature. Anharmonicity, the long free paths of sound waves, any electrons' heat and a film's interfaces are left out.", "known_error": "It usually reads low, and it failed its check on films. For about 55 bulk oxide glasses at room temperature, it gave a median 0.8 of the measured value, and 0.65 to 1.1 for eight in ten. About a quarter of those were measured as diffusivities, which we multiplied by our own heat capacities. For 19 oxide and nitride films the median was 0.8 too, but that range was 0.5 to 1.6, and it predicted the changes between one laboratory's films no better than assuming none. In–Zn and In–Ga–Zn oxides read 0.45 to 0.75, and no oxide of Hf or Zr could be checked. Other temperatures are nearly unchecked, and the cold values can be much lower still, as Si₃N₄'s was at 100 K.", "at_300_k_w_per_m_k": 1.01, "along_x_y_and_z_at_300_k_w_per_m_k": [1.09, 1.05, 0.884], "by_temperature_w_per_m_k": {"100 K": 0.457, "150 K": 0.667, "200 K": 0.816, "250 K": 0.926, "300 K": 1.01, "400 K": 1.12, "500 K": 1.19, "600 K": 1.24}}, "dielectric_response": {"method": "Perturbation theory in r²SCAN+rVV10 by our DFT code, on a shifted 2×2×2 mesh, with the ions' part from the harmonic modes at Γ. One soft mode can dominate that part in a cell.", "known_error": "These weren't themselves checked against measurements. In 356 oxide cells both constants were a median 2% above those of a method in VASP, whose static constant erred by about 25% against measured oxides. That one was 1.6 to 1.8 times too high for five of nine films with much La or Zr, and only 0.4 to 0.6 of the four highest measured constants, those of Nb₂O₅, SrTa₂O₆, LaLuO₃ and a bismuth borate.", "electronic_dielectric_constant": 2.46, "static_dielectric_constant": 4.56, "mean_born_charges_e": {"N": -1.95, "O": -1.7, "Si": 3.2}}, "run_times": ["r²SCAN+rVV10 relaxation, perturbation theory with a field and Allen–Feldman sums in our DFT code (102 atoms): 481 s on 16 vCPUs (AMD EPYC)."]}